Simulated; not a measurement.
{"formula": "BiMgO(PO4)", "space_group": "P2_1/c", "property": "large polarons", "method": {"name": "r²SCAN, by Fröhlich's model and Feynman's solution of it, from the band masses, the Born charges and the vibrations at Γ", "program": "dft", "known_error": "In our tests on six simple semiconductors and halides, the electrons' coupling lay within 20% of the value that follows from measurements in five (listed by Devreese, arXiv:cond-mat/0004497) and was half of it in CuCl (whose measured phonon we took from memory), and holes, edges of d or f bands and compounds of Pb, Bi or Po weren't tested."}, "notes": ["Spin–orbit coupling is left out. Where an edge is made of the levels of Bi, other than s levels, it can change that carrier's mass severalfold, and the other values change with the mass.", "Masses are in electron masses, at the polar phonons' energy from each band edge, and α is the Fröhlich coupling. The model leaves out short-range forces, which can trap a carrier whatever its α.", "Here k is in the reciprocal vectors of the cell that is given.", "The remaining notes are on the crystal's structure and ground state.", "With spin–orbit coupling a gap in r²SCAN is usually too narrow, so it needn't be nearer the real one than the gap without."], "structure": {"cell": {"a": 5.245, "b": 11.228, "c": 7.515, "beta": 113.67}, "sites": [["Bi", "4e", 0.0754, 0.0977, 0.1897], ["Mg", "4e", 0.4426, 0.084, 0.8141], ["P", "4e", 0.199, 0.6515, 0.9781], ["O", "4e", 0.1185, 0.1711, 0.6142], ["O", "4e", 0.2389, 0.025, 0.9846], ["O", "4e", 0.28, 0.5793, 0.1669], ["O", "4e", 0.2958, 0.5827, 0.838], ["O", "4e", 0.3304, 0.7233, 0.5178]], "relaxed_in": "r²SCAN", "starting_structure": "a guess, made by putting other elements into another crystal's structure, and relaxing or resizing it with learned potentials"}, "values": {"electron_frohlich_coupling": 4.02, "electron_polaron_binding_meV": 237, "electron_polaron_mass_m_e": 3.9, "hole_frohlich_coupling": 6.08, "hole_polaron_binding_meV": null, "hole_polaron_mass_m_e": null, "mean_longitudinal_polar_phonon_meV": 56}, "ground_state": {"method": "r²SCAN", "program": "dft", "energy_above_hull_meV_per_atom": 0, "magnetic_order": "none"}, "notes_on_the_results": {"notes": ["ε∞ is 3.49 and ε₀ is 13.1, and 1/ε∞ − 1/ε₀, as a mean over directions, is 0.208. The longitudinal polar modes that screen most lie between 22 and 139 meV. One mean stands for them only roughly.", "Electrons, at Γ: the conductivity mass is 1.3, and α uses ⟨√m⟩² = 1.4. Summed over the polar modes, α is 4.02, and with a mean phonon of 56 meV the length √(ħ/2mω) is 7.0 Å. The polaron is bound by 237 meV, and its mass is 3.9. With the band's anisotropy, the coupling adds to the polaron's mass, to first order, as α = 4.53 would in a round band. By direction and band, the masses run from about 0.74 to 3.0 or more, so one mass stands for them only roughly. Another valley at a point near k = (0.39, 0, −0.4), 0.08 eV further from the gap, is left out.", "Holes, at a point near k = (0.54, 0, −0.17): the conductivity mass is 3.4, and α uses ⟨√m⟩² = 3.2. Summed over the polar modes, α is 6.08, and with a mean phonon of 56 meV the length √(ħ/2mω) is 4.6 Å. The polaron is bound by 380 meV, and its mass is 30. With the band's anisotropy, the coupling adds to the polaron's mass, to first order, as α = 6.96 would in a round band. By direction and band, the masses run from about 1.9 to 11 or more, so one mass stands for them only roughly. The polaron's binding and mass count as no value, since so strongly coupled a carrier may well trap itself and hop, which a large polaron's model doesn't describe. Another valley at a point near k = (0.12, 0, −0.09), 0.07 eV further from the gap, is left out.", "Each band within 0.12 eV of an edge is calculated out to 0.4 Å⁻¹ from it, and interpolated smoothly between the calculated directions. The conductivity mass is from the carriers' mean squared speed in those bands, by Boltzmann's weights. Their kT is set to two fifths of the phonons' energy, so that a parabolic band's current would be carried at that energy.", "For the coupling and the range of masses, a band is taken as a parabola in each direction, which understates α and the polaron's mass where it flattens further out. Where it doesn't reach the phonons' energy, the parabola is fitted where it comes nearest to that, and is rough. In the coupling, a split-off band counts by its Boltzmann factor at 300 K, or is left out if it's over 0.04 eV away and flat in some direction. A polaron's mass is the conductivity mass times the factor that Feynman's whole solution gives for the ellipsoid that best fits its band.", "The remaining notes are on the crystal's structure and ground state.", "Without spin–orbit coupling, a wide gap in r²SCAN of an oxide of Bi is typically within about 10% of the measured edge of absorption."]}, "run_times": {"this_property": ["r²SCAN DFPT Γ-point phonons, permittivity and Born charges with their ground state (32 atoms, 24 k-points, further k-points of its own for the field's response): 61 s on 16 vCPUs (AMD EPYC).", "r²SCAN single point with band energies, 8 runs (32 atoms, 24 k-points): from 7 s (bands at 20 k-points) to 40 s (bands at 197 k-points) on 16 vCPUs, summing to 1.9 min.", "r²SCAN single point with band energies (32 atoms, 24 k-points, bands at 1 k-point): 22 s on 4 vCPUs (Intel Xeon).", "Together these used 48 vCPU-minutes."]}}